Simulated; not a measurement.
{"formula": "Na2BiInSe4", "space_group": "P2/m", "property": "band gap", "method": {"name": "HSE06, without phonons or spin–orbit coupling, but for the values that name the coupling", "program": "dft", "known_error": "In our tests on 150 semiconductors to which it gave 1 to 4 eV, HSE06 missed the measured gap by 0.3 eV on average, and was up to about 1 eV too narrow in ionic ones."}, "notes": ["HSE06's band edges were sought on its k-mesh, at points where the ground state's bands lie at or near their edges, and where its own levels pointed to a narrower gap. So a place that symmetry doesn't fix is usually taken from those bands, and is only rough.", "The change that spin–orbit coupling makes to the gap is from HSE06 made self-consistent with it.", "Coordinates of k are in the reciprocal axes of the conventional cell."], "structure": {"cell": {"a": 7.085, "b": 4.074, "c": 7.342, "beta": 108.65}, "sites": [["Na", "1a", 0, 0, 0], ["Na", "1e", 0.5, 0.5, 0], ["Bi", "1f", 0, 0.5, 0.5], ["In", "1g", 0.5, 0, 0.5], ["Se", "2m", 0.2595, 0, 0.737], ["Se", "2n", 0.2709, 0.5, 0.2724]], "relaxed_in": "r²SCAN+rVV10", "starting_structure": "a calculated one from the Alexandria database"}, "values": {"band_gap_eV": 1.28, "gap_type": "indirect", "valence_top_at": "near k = (0.49, 0.14, −0.01)", "conduction_bottom_at": "Γ", "least_direct_gap_eV": 1.99, "least_direct_gap_at": "Γ", "band_gap_with_spin_orbit_eV": 1.24, "least_direct_gap_with_spin_orbit_eV": 1.87}, "ground_state": {"method": "r²SCAN+rVV10", "program": "dft", "energy_above_hull_meV_per_atom": 14, "band_gap_eV": 1.0, "band_gap_with_spin_orbit_eV": 0.97, "magnetic_order": "none"}, "run_times": {"this_property": ["HSE06 single point with band energies, 2 runs (8 atoms): 12 s (16 k-points, bands at 1 k-point) and 34 s (80 k-points, bands at 7 k-points) on 16 vCPUs (Intel Xeon).", "HSE06+SOC single point with band energies (8 atoms, 16 k-points, bands at 1 k-point): 1.8 min on 16 vCPUs (Intel Xeon).", "Together these used 41 vCPU-minutes."]}}